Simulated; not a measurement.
{"formula": "MgAg4Al2", "space_group": "R-3m", "property": "electric field gradients and quadrupole couplings", "method": {"name": "r²SCAN", "program": "dft", "known_error": "In our tests on 74 crystals, 83 quadrupole couplings of various elements lay typically 10% from the measured ones, and within 25% four times in five, though small ones can be far off."}, "notes": ["The gradients are for atoms at rest. Vzz is the tensor's principal value of largest size. A coupling is the size of eQVzz/h, for the isotope's tabulated quadrupole moment Q (Stone, IAEA, INDC(NDS)-0833, 2021). A site's number counts its element's sites in the structure's order."], "caution": "Some of these results are doubtful; see the notes after them.", "values": {"sites": {"Mg": {"Vzz_1e21_V_per_m2": -0.74, "asymmetry": 0.0, "isotope": "25Mg", "quadrupole_coupling_size_MHz": 3.56, "highest_NQR_line_MHz": 1.07}, "Ag1": {"Vzz_1e21_V_per_m2": 0.71, "asymmetry": 0.0}, "Ag2": {"Vzz_1e21_V_per_m2": 4.62, "asymmetry": 0.0}, "Al": {"Vzz_1e21_V_per_m2": 1.17, "asymmetry": 0.0, "Vzz_axis": "along c (towards a neighbouring Ag)", "isotope": "27Al", "quadrupole_coupling_size_MHz": 4.15, "highest_NQR_line_MHz": 1.25}}}, "structure": {"cell": {"a": 4.514, "c": 21.009}, "sites": [["Mg", "3a", 0, 0, 0], ["Ag", "6c", 0, 0, 0.1314], ["Ag", "6c", 0, 0, 0.3958], ["Al", "6c", 0, 0, 0.2573]], "relaxed_in": "r²SCAN", "starting_structure": "a calculated one from the Alexandria database"}, "ground_state": {"method": "r²SCAN", "program": "dft", "energy_above_hull_meV_per_atom": 73, "magnetic_order": "none"}, "notes_on_the_results": {"notes": ["By Löwdin's projections, Al's p orbital along the axis of Vzz holds 0.95 electrons, and the two across it 1.03 each on average. These counts move charge from anions to cations, so they compare only between sites with like neighbours, and to about 0.03 electron. In our tests an imbalance of under 0.2 electron followed the gradient poorly.", "At Mg, Ag1 and Ag2, a coarser mesh of k-points may change the gradient by up to a quarter, or by 0.04 × 10²¹ V/m² where it is small."]}, "run_times": {"this_property": ["r²SCAN single point with electric field gradients (7 atoms, 4,000 k-points): 12 s on 16 vCPUs (AMD EPYC).", "r²SCAN single point with electric field gradients (7 atoms, 1,568 k-points): 17 s on 4 vCPUs (AMD EPYC).", "r²SCAN single point (7 atoms, 864 k-points): 14 s on 4 vCPUs (AMD EPYC).", "Together these used 5.3 vCPU-minutes."]}}